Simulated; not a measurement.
{"material": "amorphous Al₀.₅Ta₀.₅O₁.₂₂N₀.₅₂ on 4H-SiC", "family": "amorphous insulators on GaN and silicon carbide", "design": {"channel": "4H-SiC", "host": "Al", "guest": "Ta", "share": 0.5, "nitrogen": 0.3}, "what": "one periodic stack of amorphous Al₀.₅Ta₀.₅O₁.₂₂N₀.₅₂ and 4H-SiC(0001), with two interfaces", "formula": "Al20Ta20C120H24N24O56Si120", "method": "Quenched from the melt with the learned potential PET-MAD, and partly relaxed in r²SCAN with the channel's inner planes held. The barriers use this stack's line-up, HSE06 edges for the channel, and dielectric-dependent PBE0 edges for the vibrating glass. The channel is two mirrored halves, whose backs are capped with hydrogen and face each other across a gap.", "check_against_measurements": {"summary": "Barriers for holes were compared with 18 photoemission values from three groups, mostly of simple oxides on GaN. A change of insulator within one group's values was 0.63 eV off, against 1.03 eV for predicting no change, but among the metal oxides alone it was hardly better than predicting no change. Barriers for electrons failed the same check (1.6 eV off, no better than no change), and oxynitrides, the interface's own dipole and the other properties are unchecked.", "properties": {"barrier for holes": {"bar": "missed, with an error in a change of 0.63 eV, where 0.5 was allowed and predicting no change gives 1.03", "least_change_taken_as_resolved": "0.65 eV"}}, "failed": {"barrier for electrons": "an error in a change of 1.63 eV, against a bar of 0.50 and 1.60 for predicting no change"}}, "known_limit": "Against 12 measured cases on GaN and SiC, ten of this method's conduction edges were within about 0.8 eV, as often high as low. MgO's was about 3 eV too low, and that of an oxide of Al and Ti 1.5 eV too high. So a change in the barrier for electrons between insulators was no better than predicting none.", "caveats": ["By our own rule, a cell is partly crystallised if its cations' strongest Bragg peak is over half a perfect crystal's. Glassy ones have 0.15 to 0.4 of it, and some lie between.", "The hybrid's gaps of these glasses can miss those of real films by about 2 eV either way. Silica's is 9.9 eV against a measured 8.9 (Afanas'ev and Stesmans, 2000), and MgO's barriers on GaN are 2.3 eV for holes and 0.1 for electrons, against a measured 1.2 and 2.8 (Supardan and colleagues, 2019)."], "against_photoemission": "This very pair wasn't compared. In the check's Al₂O₃ on 4H-SiC, the insulator's conduction edge over the channel's valence edge is 0.82 eV below one group's measured value, and the barrier for holes is 0.71 eV above one group's measured value. In the check's Al₂Hf₂O₇ on 4H-SiC, the insulator's conduction edge over the channel's valence edge is 0.24 eV below one group's measured value, and the barrier for holes is 1.01 eV above one group's measured value. Nitrogen moves the valence edge, and this design may miss by another amount.", "quench_ps": 13.8, "partly_crystallised": false, "strongest_bragg_peak_of_the_cations": 0.193, "barriers_ev": {"electrons": -0.103, "holes": 1.444}, "r2scan_gap_at_one_k_point_ev": 2.1, "largest_force_left_ev_angstrom": 0.104, "structure_from_learned_potential": {"lattice_angstrom": [[9.228, 5.328, 0.0], [-9.228, 5.328, 0.0], [0.0, 0.0, 45.505]], "sites_fractional": [["Si", 0.9976, 0.5021, 0.6021], ["Si", 0.1672, 0.8381, 0.6033], ["Si", 0.9977, 0.0017, 0.6026], ["Si", 0.1635, 0.3373, 0.6009], ["Si", 0.3309, 0.6679, 0.602], ["Si", 0.3303, 0.1746, 0.6033], ["Si", 0.4995, 0.5037, 0.6039], ["Si", 0.6629, 0.8359, 0.6024], ["Si", 0.5, 0.0032, 0.6001], ["Si", 0.6667, 0.3375, 0.603], ["Si", 0.8306, 0.6752, 0.6054], ["Si", 0.8312, 0.1693, 0.6042], ["C", 0.1646, 0.6692, 0.5889], ["C", 0.3324, 0.0059, 0.5887], ["C", 0.1624, 0.1692, 0.5885], ["C", 0.3334, 0.5023, 0.5887], ["C", 0.497, 0.8338, 0.5878], ["C", 0.5001, 0.3374, 0.5897], ["C", 0.6643, 0.6688, 0.5891], ["C", 0.8321, 0.0033, 0.5892], ["C", 0.6671, 0.1711, 0.5887], ["C", 0.8323, 0.5065, 0.5902], ["C", 0.9994, 0.8359, 0.5894], ["C", 0.9962, 0.3353, 0.5883], ["Si", 0.1661, 0.6672, 0.5471], ["Si", 0.3328, 0.0011, 0.5471], ["Si", 0.1655, 0.1665, 0.547], ["Si", 0.3339, 0.5007, 0.547], ["Si", 0.4994, 0.8328, 0.5467], ["Si", 0.5001, 0.3341, 0.5475], ["Si", 0.6663, 0.6667, 0.5475], ["Si", 0.8334, 0.0009, 0.5474], ["Si", 0.6672, 0.1678, 0.5471], ["Si", 0.8331, 0.5018, 0.5477], ["Si", 0.9996, 0.8334, 0.5475], ["Si", 0.9989, 0.3332, 0.5469], ["C", 0.1667, 0.5, 0.5332], ["C", 0.3333, 0.8333, 0.5332], ["C", 0.1667, 1.0, 0.5332], ["C", 0.3333, 0.3333, 0.5332], ["C", 0.5, 0.6667, 0.5332], ["C", 0.5, 0.1667, 0.5332], ["C", 0.6667, 0.5, 0.5332], ["C", 0.8333, 0.8333, 0.5332], ["C", 0.6667, 1.0, 0.5332], ["C", 0.8333, 0.3333, 0.5332], ["C", 0.0, 0.6667, 0.5332], ["C", 0.0, 0.1667, 0.5332], ["Si", 0.1667, 0.5, 0.4916], ["Si", 0.3333, 0.8333, 0.4916], ["Si", 0.1667, 1.0, 0.4916], ["Si", 0.3333, 0.3333, 0.4916], ["Si", 0.5, 0.6667, 0.4916], ["Si", 0.5, 0.1667, 0.4916], ["Si", 0.6667, 0.5, 0.4916], ["Si", 0.8333, 0.8333, 0.4916], ["Si", 0.6667, 1.0, 0.4916], ["Si", 0.8333, 0.3333, 0.4916], ["Si", 0.0, 0.6667, 0.4916], ["Si", 0.0, 0.1667, 0.4916], ["C", 0.1667, 0.6667, 0.4777], ["C", 0.3333, 0.0, 0.4777], ["C", 0.1667, 0.1667, 0.4777], ["C", 0.3333, 0.5, 0.4777], ["C", 0.5, 0.8333, 0.4777], ["C", 0.5, 0.3333, 0.4777], ["C", 0.6667, 0.6667, 0.4777], ["C", 0.8333, 0.0, 0.4777], ["C", 0.6667, 0.1667, 0.4777], ["C", 0.8333, 0.5, 0.4777], ["C", 0.0, 0.8333, 0.4777], ["C", 0.0, 0.3333, 0.4777], ["Si", 0.1667, 0.6667, 0.4362], ["Si", 0.3333, 0.0, 0.4362], ["Si", 0.1667, 0.1667, 0.4362], ["Si", 0.3333, 0.5, 0.4362], ["Si", 0.5, 0.8333, 0.4362], ["Si", 0.5, 0.3333, 0.4362], ["Si", 0.6667, 0.6667, 0.4362], ["Si", 0.8333, 0.0, 0.4362], ["Si", 0.6667, 0.1667, 0.4362], ["Si", 0.8333, 0.5, 0.4362], ["Si", 0.0, 0.8333, 0.4362], ["Si", 0.0, 0.3333, 0.4362], ["C", 1.0, 0.5, 0.4225], ["C", 0.1667, 0.8333, 0.4225], ["C", 0.0, 0.0, 0.4225], ["C", 0.1667, 0.3333, 0.4225], ["C", 0.3333, 0.6667, 0.4225], ["C", 0.3333, 0.1667, 0.4225], ["C", 0.5, 0.5, 0.4225], ["C", 0.6667, 0.8333, 0.4225], ["C", 0.5, 1.0, 0.4225], ["C", 0.6667, 0.3333, 0.4225], ["C", 0.8333, 0.6667, 0.4225], ["C", 0.8333, 0.1667, 0.4225], ["Si", 1.0, 0.5, 0.3809], ["Si", 0.1667, 0.8333, 0.3809], ["Si", 0.0, 0.0, 0.3809], ["Si", 0.1667, 0.3333, 0.3809], ["Si", 0.3333, 0.6667, 0.3809], ["Si", 0.3333, 0.1667, 0.3809], ["Si", 0.5, 0.5, 0.3809], ["Si", 0.6667, 0.8333, 0.3809], ["Si", 0.5, 1.0, 0.3809], ["Si", 0.6667, 0.3333, 0.3809], ["Si", 0.8333, 0.6667, 0.3809], ["Si", 0.8333, 0.1667, 0.3809], ["C", 0.1667, 0.6667, 0.367], ["C", 0.3333, 0.0, 0.367], ["C", 0.1667, 0.1667, 0.367], ["C", 0.3333, 0.5, 0.367], ["C", 0.5, 0.8333, 0.367], ["C", 0.5, 0.3333, 0.367], ["C", 0.6667, 0.6667, 0.367], ["C", 0.8333, 0.0, 0.367], ["C", 0.6667, 0.1667, 0.367], ["C", 0.8333, 0.5, 0.367], ["C", 0.0, 0.8333, 0.367], ["C", 0.0, 0.3333, 0.367], ["H", 0.1667, 0.6667, 0.3435], ["H", 0.3333, 0.0, 0.3435], ["H", 0.1667, 0.1667, 0.3435], ["H", 0.3333, 0.5, 0.3435], ["H", 0.5, 0.8333, 0.3435], ["H", 0.5, 0.3333, 0.3435], ["H", 0.6667, 0.6667, 0.3435], ["H", 0.8333, 0.0, 0.3435], ["H", 0.6667, 0.1667, 0.3435], ["H", 0.8333, 0.5, 0.3435], ["H", 0.0, 0.8333, 0.3435], ["H", 0.0, 0.3333, 0.3435], ["Si", 0.0051, 0.504, 0.9994], ["Si", 0.17, 0.8349, 0.0003], ["Si", 0.0028, 0.0026, 0.0009], ["Si", 0.1712, 0.3308, 0.9995], ["Si", 0.337, 0.6672, 0.9981], ["Si", 0.3391, 0.1681, 0.0022], ["Si", 0.5034, 0.4969, 0.0014], ["Si", 0.6663, 0.8316, 0.0003], ["Si", 0.5019, 0.997, 0.9983], ["Si", 0.667, 0.3297, 0.9988], ["Si", 0.8393, 0.6706, 0.0016], ["Si", 0.8385, 0.1748, 0.9982], ["C", 0.1714, 0.6684, 0.0132], ["C", 0.3378, 0.9997, 0.0137], ["C", 0.1692, 0.1652, 0.0147], ["C", 0.3365, 0.5001, 0.013], ["C", 0.5022, 0.8329, 0.0136], ["C", 0.5057, 0.3341, 0.0151], ["C", 0.6699, 0.6673, 0.014], ["C", 0.834, 0.0024, 0.0123], ["C", 0.6683, 0.1657, 0.0129], ["C", 0.8339, 0.4997, 0.0128], ["C", 0.003, 0.836, 0.0146], ["C", 0.0055, 0.3363, 0.0134], ["Si", 0.1678, 0.6668, 0.0549], ["Si", 0.3344, 0.9996, 0.0553], ["Si", 0.1668, 0.1664, 0.0558], ["Si", 0.3333, 0.5001, 0.0549], ["Si", 0.5002, 0.8335, 0.0551], ["Si", 0.5015, 0.3335, 0.0559], ["Si", 0.667, 0.6668, 0.0557], ["Si", 0.8331, 0.0008, 0.0549], ["Si", 0.6669, 0.1664, 0.0547], ["Si", 0.833, 0.4994, 0.055], ["Si", 0.0006, 0.834, 0.0558], ["Si", 0.001, 0.3339, 0.0549], ["C", 0.1667, 0.5, 0.069], ["C", 0.3333, 0.8333, 0.069], ["C", 0.1667, 1.0, 0.069], ["C", 0.3333, 0.3333, 0.069], ["C", 0.5, 0.6667, 0.069], ["C", 0.5, 0.1667, 0.069], ["C", 0.6667, 0.5, 0.069], ["C", 0.8333, 0.8333, 0.069], ["C", 0.6667, 1.0, 0.069], ["C", 0.8333, 0.3333, 0.069], ["C", 0.0, 0.6667, 0.069], ["C", 0.0, 0.1667, 0.069], ["Si", 0.1667, 0.5, 0.1107], ["Si", 0.3333, 0.8333, 0.1107], ["Si", 0.1667, 1.0, 0.1107], ["Si", 0.3333, 0.3333, 0.1107], ["Si", 0.5, 0.6667, 0.1107], ["Si", 0.5, 0.1667, 0.1107], ["Si", 0.6667, 0.5, 0.1107], ["Si", 0.8333, 0.8333, 0.1107], ["Si", 0.6667, 1.0, 0.1107], ["Si", 0.8333, 0.3333, 0.1107], ["Si", 0.0, 0.6667, 0.1107], ["Si", 0.0, 0.1667, 0.1107], ["C", 0.1667, 0.6667, 0.1245], ["C", 0.3333, 0.0, 0.1245], ["C", 0.1667, 0.1667, 0.1245], ["C", 0.3333, 0.5, 0.1245], ["C", 0.5, 0.8333, 0.1245], ["C", 0.5, 0.3333, 0.1245], ["C", 0.6667, 0.6667, 0.1245], ["C", 0.8333, 0.0, 0.1245], ["C", 0.6667, 0.1667, 0.1245], ["C", 0.8333, 0.5, 0.1245], ["C", 0.0, 0.8333, 0.1245], ["C", 0.0, 0.3333, 0.1245], ["Si", 0.1667, 0.6667, 0.166], ["Si", 0.3333, 0.0, 0.166], ["Si", 0.1667, 0.1667, 0.166], ["Si", 0.3333, 0.5, 0.166], ["Si", 0.5, 0.8333, 0.166], ["Si", 0.5, 0.3333, 0.166], ["Si", 0.6667, 0.6667, 0.166], ["Si", 0.8333, 0.0, 0.166], ["Si", 0.6667, 0.1667, 0.166], ["Si", 0.8333, 0.5, 0.166], ["Si", 0.0, 0.8333, 0.166], ["Si", 0.0, 0.3333, 0.166], ["C", 1.0, 0.5, 0.1797], ["C", 0.1667, 0.8333, 0.1797], ["C", 0.0, 0.0, 0.1797], ["C", 0.1667, 0.3333, 0.1797], ["C", 0.3333, 0.6667, 0.1797], ["C", 0.3333, 0.1667, 0.1797], ["C", 0.5, 0.5, 0.1797], ["C", 0.6667, 0.8333, 0.1797], ["C", 0.5, 1.0, 0.1797], ["C", 0.6667, 0.3333, 0.1797], ["C", 0.8333, 0.6667, 0.1797], ["C", 0.8333, 0.1667, 0.1797], ["Si", 1.0, 0.5, 0.2213], ["Si", 0.1667, 0.8333, 0.2213], ["Si", 0.0, 0.0, 0.2213], ["Si", 0.1667, 0.3333, 0.2213], ["Si", 0.3333, 0.6667, 0.2213], ["Si", 0.3333, 0.1667, 0.2213], ["Si", 0.5, 0.5, 0.2213], ["Si", 0.6667, 0.8333, 0.2213], ["Si", 0.5, 1.0, 0.2213], ["Si", 0.6667, 0.3333, 0.2213], ["Si", 0.8333, 0.6667, 0.2213], ["Si", 0.8333, 0.1667, 0.2213], ["C", 0.1667, 0.6667, 0.2352], ["C", 0.3333, 0.0, 0.2352], ["C", 0.1667, 0.1667, 0.2352], ["C", 0.3333, 0.5, 0.2352], ["C", 0.5, 0.8333, 0.2352], ["C", 0.5, 0.3333, 0.2352], ["C", 0.6667, 0.6667, 0.2352], ["C", 0.8333, 0.0, 0.2352], ["C", 0.6667, 0.1667, 0.2352], ["C", 0.8333, 0.5, 0.2352], ["C", 0.0, 0.8333, 0.2352], ["C", 0.0, 0.3333, 0.2352], ["H", 0.1667, 0.6667, 0.2587], ["H", 0.3333, 0.0, 0.2587], ["H", 0.1667, 0.1667, 0.2587], ["H", 0.3333, 0.5, 0.2587], ["H", 0.5, 0.8333, 0.2587], ["H", 0.5, 0.3333, 0.2587], ["H", 0.6667, 0.6667, 0.2587], ["H", 0.8333, 0.0, 0.2587], ["H", 0.6667, 0.1667, 0.2587], ["H", 0.8333, 0.5, 0.2587], ["H", 0.0, 0.8333, 0.2587], ["H", 0.0, 0.3333, 0.2587], ["N", 0.186, 0.8554, 0.6415], ["Ta", 0.357, 0.856, 0.6608], ["N", 0.1653, 0.212, 0.9076], ["O", 0.1523, 0.8387, 0.9652], ["O", 0.6606, 0.1975, 0.6957], ["O", 0.2935, 0.2885, 0.7491], ["O", 0.5447, 0.0944, 0.8341], ["O", 0.2331, 0.6781, 0.6922], ["N", 0.3472, 0.9527, 0.729], ["O", 0.6978, 0.6425, 0.9125], ["O", 0.8866, 0.4461, 0.7457], ["N", 0.8144, 0.3546, 0.8498], ["N", 0.1037, 0.0638, 0.6989], ["Al", 0.9034, 0.3795, 0.9388], ["O", 0.5029, 0.1915, 0.7519], ["Ta", 0.2051, 0.4189, 0.8873], ["O", 0.0882, 0.0546, 0.8567], ["O", 0.6677, 0.8423, 0.6379], ["Al", 0.4794, 0.1442, 0.7096], ["O", 0.5059, 0.8838, 0.693], ["N", 0.1787, 0.3036, 0.9627], ["Ta", 0.1927, 0.0572, 0.8904], ["O", 0.9038, 0.1925, 0.7962], ["O", 0.5007, 0.9875, 0.6359], ["Ta", 0.1622, 0.4983, 0.6625], ["Ta", 0.1973, 0.7231, 0.8545], ["Al", 0.6685, 0.9346, 0.7155], ["O", 0.2852, 0.9153, 0.8704], ["O", 0.4945, 0.5022, 0.6404], ["N", 0.5924, 0.0899, 0.8992], ["O", 0.5284, 0.8066, 0.7425], ["Al", 0.4664, 0.0755, 0.8688], ["Al", 0.3518, 0.3776, 0.7828], ["O", 0.7254, 0.2713, 0.7868], ["Al", 0.821, 0.9874, 0.7733], ["O", 0.984, 0.4246, 0.6904], ["O", 0.5006, 0.3554, 0.7999], ["Ta", 0.5929, 0.6361, 0.7462], ["O", 0.9286, 0.7365, 0.7168], ["Al", 0.8119, 0.8485, 0.6563], ["N", 0.8595, 0.2025, 0.9607], ["Ta", 0.5556, 0.6163, 0.8837], ["O", 0.8431, 0.6973, 0.9642], ["Al", 0.0136, 0.8474, 0.9482], ["O", 0.2109, 0.9597, 0.7851], ["O", 0.3586, 0.8451, 0.7788], ["Ta", 0.7449, 0.1851, 0.8269], ["Al", 0.6686, 0.653, 0.949], ["N", 0.6251, 0.4822, 0.8632], ["Ta", 0.4457, 0.3589, 0.8412], ["O", 0.8454, 0.0265, 0.9121], ["Ta", 0.5335, 0.1467, 0.9345], ["O", 0.3551, 0.6799, 0.9626], ["O", 0.9984, 0.5128, 0.9642], ["Ta", 0.1883, 0.029, 0.6622], ["O", 0.997, 0.997, 0.9637], ["O", 0.6615, 0.3103, 0.962], ["O", 0.8117, 0.4248, 0.9122], ["O", 0.0323, 0.3156, 0.7408], ["Al", 0.3719, 0.0217, 0.7657], ["O", 0.1293, 0.6809, 0.8161], ["O", 0.3816, 0.7453, 0.8359], ["O", 0.9912, 0.9869, 0.64], ["Ta", 0.148, 0.2359, 0.7217], ["Al", 0.8685, 0.6111, 0.7454], ["N", 0.2354, 0.3955, 0.6927], ["Al", 0.7601, 0.8994, 0.8307], ["O", 0.0258, 0.3493, 0.9163], ["O", 0.0055, 0.0285, 0.7518], ["N", 0.6772, 0.5207, 0.7563], ["O", 0.9975, 0.4909, 0.639], ["O", 0.6483, 0.803, 0.9632], ["Al", 0.0309, 0.9226, 0.7809], ["N", 0.3143, 0.6653, 0.6403], ["O", 0.5209, 0.4957, 0.965], ["Ta", 0.9873, 0.1653, 0.9365], ["O", 0.5563, 0.8099, 0.9058], ["Al", 0.045, 0.4819, 0.727], ["O", 0.7984, 0.9054, 0.6937], ["N", 0.3057, 0.189, 0.6402], ["N", 0.3765, 0.156, 0.9154], ["O", 0.6646, 0.7599, 0.8556], ["Ta", 0.4362, 0.4363, 0.6801], ["Al", 0.6967, 0.9916, 0.8896], ["Ta", 0.3495, 0.7843, 0.7269], ["O", 0.46, 0.2945, 0.6978], ["N", 0.6503, 0.9001, 0.7989], ["Al", 0.8537, 0.2602, 0.7613], ["O", 0.1607, 0.3596, 0.6367], ["Al", 0.6197, 0.3453, 0.7728], ["O", 0.3638, 0.1892, 0.9672], ["Ta", 0.0477, 0.1624, 0.8276], ["O", 0.3771, 0.1804, 0.8601], ["N", 0.7857, 0.0591, 0.852], ["Ta", 0.4585, 0.756, 0.7978], ["Ta", 0.3304, 0.3126, 0.9371], ["O", 0.7665, 0.8242, 0.7487], ["O", 0.1655, 0.6416, 0.7484], ["N", 0.2319, 0.271, 0.8124], ["Ta", 0.8129, 0.4916, 0.8741], ["O", 0.3564, 0.0255, 0.6799], ["N", 0.5018, 0.9849, 0.9598], ["Ta", 0.7963, 0.3035, 0.6654], ["O", 0.0772, 0.3081, 0.8568], ["O", 0.2059, 0.5976, 0.8828], ["Al", 0.501, 0.8194, 0.9431], ["O", 0.9984, 0.6599, 0.8679], ["O", 0.6802, 0.3443, 0.6395], ["Al", 0.152, 0.7518, 0.7808], ["O", 0.0584, 0.8981, 0.912], ["N", 0.4395, 0.5777, 0.7789], ["O", 0.9801, 0.7351, 0.7736], ["N", 0.3733, 0.4728, 0.8582], ["N", 0.5366, 0.59, 0.706], ["O", 0.8253, 0.7, 0.6408], ["N", 0.3881, 0.4884, 0.9138], ["Al", 0.9342, 0.9024, 0.7187], ["N", 0.825, 0.1818, 0.6421], ["O", 0.7669, 0.0771, 0.7441], ["N", 0.9244, 0.9581, 0.8073]]}, "structure_after_r2scan": {"lattice_angstrom": [[9.228, 5.328, 0.0], [-9.228, 5.328, 0.0], [0.0, 0.0, 45.505]], "sites_fractional": [["Si", 0.9971, 0.4998, 0.6017], ["Si", 0.1663, 0.8349, 0.6031], ["Si", 0.9971, 0.9989, 0.6024], ["Si", 0.1633, 0.3353, 0.6005], ["Si", 0.3298, 0.6649, 0.6015], ["Si", 0.3301, 0.1711, 0.6031], ["Si", 0.4984, 0.5007, 0.6037], ["Si", 0.6626, 0.8333, 0.6021], ["Si", 0.4992, 0.9999, 0.5998], ["Si", 0.666, 0.3352, 0.6027], ["Si", 0.8302, 0.672, 0.6047], ["Si", 0.8301, 0.1668, 0.6039], ["C", 0.1637, 0.6669, 0.5885], ["C", 0.3323, 0.0033, 0.5886], ["C", 0.1621, 0.1672, 0.5886], ["C", 0.3332, 0.5001, 0.5884], ["C", 0.4968, 0.8315, 0.5876], ["C", 0.4995, 0.3351, 0.5895], ["C", 0.6633, 0.6661, 0.5889], ["C", 0.8318, 0.0012, 0.5891], ["C", 0.6658, 0.1685, 0.5886], ["C", 0.8319, 0.504, 0.5899], ["C", 0.9992, 0.8338, 0.589], ["C", 0.9957, 0.333, 0.5881], ["Si", 0.1659, 0.6668, 0.547], ["Si", 0.3328, 0.0008, 0.5471], ["Si", 0.1654, 0.1662, 0.547], ["Si", 0.334, 0.5004, 0.5469], ["Si", 0.4994, 0.8322, 0.5466], ["Si", 0.5001, 0.3336, 0.5475], ["Si", 0.6659, 0.666, 0.5474], ["Si", 0.8335, 0.0006, 0.5473], ["Si", 0.6669, 0.1673, 0.547], ["Si", 0.8331, 0.5014, 0.5476], ["Si", 0.9997, 0.833, 0.5474], ["Si", 0.9987, 0.3326, 0.5469], ["C", 0.1667, 0.5, 0.5332], ["C", 0.3333, 0.8333, 0.5332], ["C", 0.1667, 1.0, 0.5332], ["C", 0.3333, 0.3333, 0.5332], ["C", 0.5, 0.6667, 0.5332], ["C", 0.5, 0.1667, 0.5332], ["C", 0.6667, 0.5, 0.5332], ["C", 0.8333, 0.8333, 0.5332], ["C", 0.6667, 1.0, 0.5332], ["C", 0.8333, 0.3333, 0.5332], ["C", 0.0, 0.6667, 0.5332], ["C", 0.0, 0.1667, 0.5332], ["Si", 0.1667, 0.5, 0.4916], ["Si", 0.3333, 0.8333, 0.4916], ["Si", 0.1667, 1.0, 0.4916], ["Si", 0.3333, 0.3333, 0.4916], ["Si", 0.5, 0.6667, 0.4916], ["Si", 0.5, 0.1667, 0.4916], ["Si", 0.6667, 0.5, 0.4916], ["Si", 0.8333, 0.8333, 0.4916], ["Si", 0.6667, 1.0, 0.4916], ["Si", 0.8333, 0.3333, 0.4916], ["Si", 0.0, 0.6667, 0.4916], ["Si", 0.0, 0.1667, 0.4916], ["C", 0.1667, 0.6667, 0.4777], ["C", 0.3333, 0.0, 0.4777], ["C", 0.1667, 0.1667, 0.4777], ["C", 0.3333, 0.5, 0.4777], ["C", 0.5, 0.8333, 0.4777], ["C", 0.5, 0.3333, 0.4777], ["C", 0.6667, 0.6667, 0.4777], ["C", 0.8333, 0.0, 0.4777], ["C", 0.6667, 0.1667, 0.4777], ["C", 0.8333, 0.5, 0.4777], ["C", 0.0, 0.8333, 0.4777], ["C", 0.0, 0.3333, 0.4777], ["Si", 0.1667, 0.6667, 0.4362], ["Si", 0.3333, 0.0, 0.4362], ["Si", 0.1667, 0.1667, 0.4362], ["Si", 0.3333, 0.5, 0.4362], ["Si", 0.5, 0.8333, 0.4362], ["Si", 0.5, 0.3333, 0.4362], ["Si", 0.6667, 0.6667, 0.4362], ["Si", 0.8333, 0.0, 0.4362], ["Si", 0.6667, 0.1667, 0.4362], ["Si", 0.8333, 0.5, 0.4362], ["Si", 0.0, 0.8333, 0.4362], ["Si", 0.0, 0.3333, 0.4362], ["C", 1.0, 0.5, 0.4225], ["C", 0.1667, 0.8333, 0.4225], ["C", 0.0, 0.0, 0.4225], ["C", 0.1667, 0.3333, 0.4225], ["C", 0.3333, 0.6667, 0.4225], ["C", 0.3333, 0.1667, 0.4225], ["C", 0.5, 0.5, 0.4225], ["C", 0.6667, 0.8333, 0.4225], ["C", 0.5, 1.0, 0.4225], ["C", 0.6667, 0.3333, 0.4225], ["C", 0.8333, 0.6667, 0.4225], ["C", 0.8333, 0.1667, 0.4225], ["Si", 1.0, 0.5, 0.3809], ["Si", 0.1667, 0.8333, 0.3809], ["Si", 0.0, 0.0, 0.3809], ["Si", 0.1667, 0.3333, 0.3809], ["Si", 0.3333, 0.6667, 0.3809], ["Si", 0.3333, 0.1667, 0.3809], ["Si", 0.5, 0.5, 0.3809], ["Si", 0.6667, 0.8333, 0.3809], ["Si", 0.5, 1.0, 0.3809], ["Si", 0.6667, 0.3333, 0.3809], ["Si", 0.8333, 0.6667, 0.3809], ["Si", 0.8333, 0.1667, 0.3809], ["C", 0.1667, 0.6667, 0.367], ["C", 0.3333, 0.0, 0.367], ["C", 0.1667, 0.1667, 0.367], ["C", 0.3333, 0.5, 0.367], ["C", 0.5, 0.8333, 0.367], ["C", 0.5, 0.3333, 0.367], ["C", 0.6667, 0.6667, 0.367], ["C", 0.8333, 0.0, 0.367], ["C", 0.6667, 0.1667, 0.367], ["C", 0.8333, 0.5, 0.367], ["C", 0.0, 0.8333, 0.367], ["C", 0.0, 0.3333, 0.367], ["H", 0.1667, 0.6667, 0.3435], ["H", 0.3333, 0.0, 0.3435], ["H", 0.1667, 0.1667, 0.3435], ["H", 0.3333, 0.5, 0.3435], ["H", 0.5, 0.8333, 0.3435], ["H", 0.5, 0.3333, 0.3435], ["H", 0.6667, 0.6667, 0.3435], ["H", 0.8333, 0.0, 0.3435], ["H", 0.6667, 0.1667, 0.3435], ["H", 0.8333, 0.5, 0.3435], ["H", 0.0, 0.8333, 0.3435], ["H", 0.0, 0.3333, 0.3435], ["Si", 0.0022, 0.5015, 0.9988], ["Si", 0.1695, 0.833, 0.0003], ["Si", 0.0017, 0.0002, 0.0011], ["Si", 0.1689, 0.3289, 0.9995], ["Si", 0.336, 0.6662, 0.9979], ["Si", 0.3366, 0.166, 0.0027], ["Si", 0.5012, 0.4943, 0.0014], ["Si", 0.665, 0.8291, 0.0002], ["Si", 0.5025, 0.9976, 0.9971], ["Si", 0.6652, 0.327, 0.9989], ["Si", 0.8373, 0.6679, 0.0015], ["Si", 0.8366, 0.171, 0.9984], ["C", 0.1694, 0.6658, 0.0129], ["C", 0.3372, 0.9981, 0.0134], ["C", 0.167, 0.1635, 0.0149], ["C", 0.335, 0.4986, 0.0128], ["C", 0.5015, 0.8324, 0.0131], ["C", 0.504, 0.3323, 0.0151], ["C", 0.6682, 0.6649, 0.0138], ["C", 0.8329, 0.9995, 0.0122], ["C", 0.6677, 0.1638, 0.0129], ["C", 0.8327, 0.4982, 0.0127], ["C", 0.0017, 0.8337, 0.0145], ["C", 0.0036, 0.3347, 0.0131], ["Si", 0.1674, 0.6662, 0.0547], ["Si", 0.3346, 0.9993, 0.0551], ["Si", 0.1663, 0.166, 0.0558], ["Si", 0.333, 0.4998, 0.0548], ["Si", 0.5001, 0.8337, 0.0548], ["Si", 0.5013, 0.3333, 0.0559], ["Si", 0.6667, 0.6662, 0.0556], ["Si", 0.8328, 0.0002, 0.0549], ["Si", 0.6665, 0.1657, 0.0547], ["Si", 0.8328, 0.4992, 0.0549], ["Si", 0.0004, 0.8336, 0.0558], ["Si", 0.0008, 0.3338, 0.0548], ["C", 0.1667, 0.5, 0.069], ["C", 0.3333, 0.8333, 0.069], ["C", 0.1667, 1.0, 0.069], ["C", 0.3333, 0.3333, 0.069], ["C", 0.5, 0.6667, 0.069], ["C", 0.5, 0.1667, 0.069], ["C", 0.6667, 0.5, 0.069], ["C", 0.8333, 0.8333, 0.069], ["C", 0.6667, 1.0, 0.069], ["C", 0.8333, 0.3333, 0.069], ["C", 0.0, 0.6667, 0.069], ["C", 0.0, 0.1667, 0.069], ["Si", 0.1667, 0.5, 0.1107], ["Si", 0.3333, 0.8333, 0.1107], ["Si", 0.1667, 1.0, 0.1107], ["Si", 0.3333, 0.3333, 0.1107], ["Si", 0.5, 0.6667, 0.1107], ["Si", 0.5, 0.1667, 0.1107], ["Si", 0.6667, 0.5, 0.1107], ["Si", 0.8333, 0.8333, 0.1107], ["Si", 0.6667, 1.0, 0.1107], ["Si", 0.8333, 0.3333, 0.1107], ["Si", 0.0, 0.6667, 0.1107], ["Si", 0.0, 0.1667, 0.1107], ["C", 0.1667, 0.6667, 0.1245], ["C", 0.3333, 0.0, 0.1245], ["C", 0.1667, 0.1667, 0.1245], ["C", 0.3333, 0.5, 0.1245], ["C", 0.5, 0.8333, 0.1245], ["C", 0.5, 0.3333, 0.1245], ["C", 0.6667, 0.6667, 0.1245], ["C", 0.8333, 0.0, 0.1245], ["C", 0.6667, 0.1667, 0.1245], ["C", 0.8333, 0.5, 0.1245], ["C", 0.0, 0.8333, 0.1245], ["C", 0.0, 0.3333, 0.1245], ["Si", 0.1667, 0.6667, 0.166], ["Si", 0.3333, 0.0, 0.166], ["Si", 0.1667, 0.1667, 0.166], ["Si", 0.3333, 0.5, 0.166], ["Si", 0.5, 0.8333, 0.166], ["Si", 0.5, 0.3333, 0.166], ["Si", 0.6667, 0.6667, 0.166], ["Si", 0.8333, 0.0, 0.166], ["Si", 0.6667, 0.1667, 0.166], ["Si", 0.8333, 0.5, 0.166], ["Si", 0.0, 0.8333, 0.166], ["Si", 0.0, 0.3333, 0.166], ["C", 1.0, 0.5, 0.1797], ["C", 0.1667, 0.8333, 0.1797], ["C", 0.0, 0.0, 0.1797], ["C", 0.1667, 0.3333, 0.1797], ["C", 0.3333, 0.6667, 0.1797], ["C", 0.3333, 0.1667, 0.1797], ["C", 0.5, 0.5, 0.1797], ["C", 0.6667, 0.8333, 0.1797], ["C", 0.5, 1.0, 0.1797], ["C", 0.6667, 0.3333, 0.1797], ["C", 0.8333, 0.6667, 0.1797], ["C", 0.8333, 0.1667, 0.1797], ["Si", 1.0, 0.5, 0.2213], ["Si", 0.1667, 0.8333, 0.2213], ["Si", 0.0, 0.0, 0.2213], ["Si", 0.1667, 0.3333, 0.2213], ["Si", 0.3333, 0.6667, 0.2213], ["Si", 0.3333, 0.1667, 0.2213], ["Si", 0.5, 0.5, 0.2213], ["Si", 0.6667, 0.8333, 0.2213], ["Si", 0.5, 1.0, 0.2213], ["Si", 0.6667, 0.3333, 0.2213], ["Si", 0.8333, 0.6667, 0.2213], ["Si", 0.8333, 0.1667, 0.2213], ["C", 0.1667, 0.6667, 0.2352], ["C", 0.3333, 0.0, 0.2352], ["C", 0.1667, 0.1667, 0.2352], ["C", 0.3333, 0.5, 0.2352], ["C", 0.5, 0.8333, 0.2352], ["C", 0.5, 0.3333, 0.2352], ["C", 0.6667, 0.6667, 0.2352], ["C", 0.8333, 0.0, 0.2352], ["C", 0.6667, 0.1667, 0.2352], ["C", 0.8333, 0.5, 0.2352], ["C", 0.0, 0.8333, 0.2352], ["C", 0.0, 0.3333, 0.2352], ["H", 0.1667, 0.6667, 0.2587], ["H", 0.3333, 0.0, 0.2587], ["H", 0.1667, 0.1667, 0.2587], ["H", 0.3333, 0.5, 0.2587], ["H", 0.5, 0.8333, 0.2587], ["H", 0.5, 0.3333, 0.2587], ["H", 0.6667, 0.6667, 0.2587], ["H", 0.8333, 0.0, 0.2587], ["H", 0.6667, 0.1667, 0.2587], ["H", 0.8333, 0.5, 0.2587], ["H", 0.0, 0.8333, 0.2587], ["H", 0.0, 0.3333, 0.2587], ["N", 0.1859, 0.8501, 0.6412], ["Ta", 0.3606, 0.8492, 0.6611], ["N", 0.1641, 0.1984, 0.9084], ["O", 0.1529, 0.8349, 0.9651], ["O", 0.6531, 0.1941, 0.6953], ["O", 0.2854, 0.2712, 0.749], ["O", 0.5301, 0.058, 0.8304], ["O", 0.2295, 0.669, 0.6918], ["N", 0.3397, 0.9357, 0.7289], ["O", 0.6902, 0.6195, 0.9125], ["O", 0.8749, 0.4232, 0.7455], ["N", 0.7924, 0.3228, 0.8484], ["N", 0.0973, 0.047, 0.6991], ["Al", 0.896, 0.3624, 0.9396], ["O", 0.4921, 0.173, 0.7522], ["Ta", 0.1967, 0.395, 0.8868], ["O", 0.0866, 0.035, 0.8582], ["O", 0.6678, 0.8381, 0.6375], ["Al", 0.4723, 0.1311, 0.7101], ["O", 0.5016, 0.8668, 0.694], ["N", 0.1743, 0.3014, 0.9623], ["Ta", 0.1984, 0.0471, 0.8917], ["O", 0.89, 0.1626, 0.7949], ["O", 0.4992, 0.9798, 0.6357], ["Ta", 0.1579, 0.4929, 0.6622], ["Ta", 0.1817, 0.6947, 0.8541], ["Al", 0.6624, 0.903, 0.7167], ["O", 0.2718, 0.8876, 0.8696], ["O", 0.4897, 0.4945, 0.6402], ["N", 0.5798, 0.0612, 0.8959], ["O", 0.5144, 0.7788, 0.743], ["Al", 0.4544, 0.0386, 0.8654], ["Al", 0.341, 0.3532, 0.7833], ["O", 0.7156, 0.2471, 0.7861], ["Al", 0.8149, 0.9664, 0.7731], ["O", 0.9806, 0.4157, 0.6901], ["O", 0.4927, 0.3349, 0.8004], ["Ta", 0.5816, 0.6137, 0.7462], ["O", 0.9211, 0.7158, 0.7165], ["Al", 0.8115, 0.8414, 0.6555], ["N", 0.8544, 0.1901, 0.9605], ["Ta", 0.5464, 0.5927, 0.8841], ["O", 0.8407, 0.6938, 0.964], ["Al", 0.013, 0.8415, 0.9487], ["O", 0.2025, 0.9354, 0.7853], ["O", 0.3479, 0.8199, 0.7781], ["Ta", 0.7327, 0.1544, 0.8254], ["Al", 0.666, 0.6486, 0.9486], ["N", 0.616, 0.4569, 0.8638], ["Ta", 0.4384, 0.3335, 0.8415], ["O", 0.8445, 0.0159, 0.9113], ["Ta", 0.5525, 0.1503, 0.9307], ["O", 0.3537, 0.6789, 0.9624], ["O", 0.9911, 0.5041, 0.9633], ["Ta", 0.1883, 0.0202, 0.662], ["O", 0.9965, 0.9933, 0.9634], ["O", 0.6591, 0.3058, 0.9628], ["O", 0.7712, 0.3602, 0.9124], ["O", 0.0187, 0.2909, 0.7398], ["Al", 0.3644, 0.0007, 0.7661], ["O", 0.1124, 0.6494, 0.8157], ["O", 0.367, 0.721, 0.8352], ["O", 0.9916, 0.982, 0.6396], ["Ta", 0.1429, 0.221, 0.7211], ["Al", 0.8595, 0.5904, 0.7451], ["N", 0.2273, 0.3827, 0.6927], ["Al", 0.7483, 0.87, 0.83], ["O", 0.0178, 0.3346, 0.9157], ["O", 0.9952, 0.003, 0.7522], ["N", 0.6685, 0.5009, 0.7562], ["O", 0.9968, 0.4881, 0.6387], ["O", 0.6478, 0.7992, 0.9629], ["Al", 0.0235, 0.9002, 0.7811], ["N", 0.3099, 0.6602, 0.6398], ["O", 0.5164, 0.4914, 0.9646], ["Ta", 0.9825, 0.1527, 0.9364], ["O", 0.556, 0.7933, 0.9064], ["Al", 0.0334, 0.4585, 0.7273], ["O", 0.7957, 0.8894, 0.693], ["N", 0.3053, 0.1809, 0.6401], ["N", 0.3864, 0.1552, 0.9156], ["O", 0.6438, 0.7317, 0.8544], ["Ta", 0.4252, 0.419, 0.6793], ["Al", 0.6917, 0.9704, 0.8888], ["Ta", 0.3399, 0.7662, 0.7273], ["O", 0.4383, 0.2734, 0.6983], ["N", 0.6411, 0.8704, 0.7978], ["Al", 0.8412, 0.234, 0.7605], ["O", 0.1615, 0.3571, 0.6364], ["Al", 0.6121, 0.3259, 0.7731], ["O", 0.3532, 0.1853, 0.9677], ["Ta", 0.0385, 0.1323, 0.8287], ["O", 0.372, 0.152, 0.8595], ["N", 0.7787, 0.0327, 0.8506], ["Ta", 0.4478, 0.7305, 0.7976], ["Ta", 0.3275, 0.3074, 0.9387], ["O", 0.7534, 0.8056, 0.746], ["O", 0.155, 0.6184, 0.7481], ["N", 0.2185, 0.2399, 0.8119], ["Ta", 0.7949, 0.4532, 0.8748], ["O", 0.3532, 0.014, 0.6802], ["N", 0.5095, 0.9886, 0.9583], ["Ta", 0.7916, 0.298, 0.6652], ["O", 0.0668, 0.2843, 0.8564], ["O", 0.1978, 0.5728, 0.8816], ["Al", 0.5004, 0.8172, 0.9431], ["O", 0.9794, 0.6197, 0.8686], ["O", 0.6789, 0.3415, 0.6392], ["Al", 0.1415, 0.7274, 0.781], ["O", 0.0613, 0.8867, 0.9124], ["N", 0.4262, 0.5522, 0.7789], ["O", 0.9709, 0.7128, 0.7734], ["N", 0.3638, 0.446, 0.8576], ["N", 0.53, 0.57, 0.706], ["O", 0.8251, 0.6946, 0.6401], ["N", 0.3805, 0.4777, 0.913], ["Al", 0.9288, 0.8832, 0.7183], ["N", 0.8232, 0.1796, 0.6418], ["O", 0.7551, 0.0523, 0.7437], ["N", 0.9143, 0.9303, 0.8076]]}, "definitions": "The barrier for holes is the channel's valence edge less the insulator's, and that for electrons is the insulator's conduction edge less the channel's. By our own rule, the glass's valence edge passes over one filled level for every 20 anions, which in oxides usually puts it 0.2 to 0.7 eV under the highest, and with nitrogen can put it further. Its conduction edge passes over up to as many empty levels that are spread over fewer than ten atoms.", "run_times": ["r²SCAN and HSE06 on the channel's crystal (8 atoms): 8 s on 16 vCPUs (Intel Xeon).", "melt, quench and vibrations of the glass with PET-MAD, 6 runs (115 atoms): 1,092 to 2,468 s each on 4 vCPUs (AMD EPYC, Intel Xeon).", "r²SCAN relaxation of the glass in the DFT code, 6 runs (115 atoms): 115 to 683 s each on 16 vCPUs (AMD EPYC).", "levels of the glass in the DFT code, once with HSE06 and twice with dielectric-dependent PBE0, 6 runs (115 atoms): 207 to 1,092 s each on 16 vCPUs (AMD EPYC).", "melt and quench of the insulator on the channel with PET-MAD, 10 runs (288 atoms): 711 to 1,909 s each on 16 vCPUs (AMD EPYC, Intel Xeon).", "r²SCAN relaxation of the stack in the DFT code, 10 runs (384 atoms): 188 to 749 s each on 16 vCPUs (AMD EPYC, Intel Xeon)."]}